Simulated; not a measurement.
{"formula": "FeAs2O6", "space_group": "C2/m", "property": "lattice thermal conductivity", "of": {"temperature_K": 300}, "method": {"name": "the phonons' Boltzmann equation with three-phonon, four-phonon and isotope scattering but none by spins, and wave-like tunnelling between branches, on forces from r²SCAN+U", "program": "The DFT code, phono3py 4.13 and FourPhonon 1.3, with our own scripts for the force constants", "known_error": "In our test of r²SCAN near 300 K on 44 crystals that are bonded in three dimensions, it lay typically 13% above single crystals' measured values and 50% above polycrystals', and one in ten was off by a factor of 2. None of those was a metal or a magnet, or held hydrogen."}, "notes": ["The conductivity is a mean over directions, for the perfect lattice as it is at 0 K, whether or not that survives to this temperature.", "The force constants were fitted to the forces in 78 randomly displaced supercells, with Born charges found by perturbation theory with PBEsol+U, on the crystal as relaxed in that, with a U of 3.5 eV on Fe.", "The forces are those of the antiferromagnetic state that was calculated, at 0 K. Heat that the spins carry is left out, and so is their scattering of phonons. That scattering would lower the lattice's part, above all where the spins are disordered. In our test at 300 K, MnF₂, MnO and MnTe, and NiO and Fe₂O₃ with a U, came out at 0.7 to 1.4 times their measured conductivities, but Cr₂O₃ at 3.4 times.", "The strongest bonds set the cubic forces' share, which says little of a loosely held atom.", "The carriers' medians are weighted by the heat that each mode carries, and that of the free path needn't be the product of the other two. These medians follow whichever modes still carry the heat, so more scattering can raise them.", "The carriers' speed along a direction is only its part that way, and the figures that name no direction are of the mean.", "Branches are counted from the lowest at each wavevector.", "The phonons' mesh has 1,210 wavevectors, and a listed mode's share of the heat is that of all its equivalent wavevectors together. The modes nearest Γ also stand for the longer waves that the mesh misses, so their shares, and those of the lowest frequencies, depend on the mesh.", "Tunnelling between branches is in the conductivity, and is left out of the shares of the heat and of the medians.", "The grains' walls are taken to scatter every phonon. The values by axis within one grain include tunnelling.", "The crystal is taken as perfectly ordered, and any mixing of its elements on one kind of site, as in a solid solution, would usually lower the conductivity, and greatly if their masses differ widely.", "An element's sites are numbered in the order in which the structure lists them.", "The heat capacity and the diffusivity too are the vibrations' alone.", "Wavevectors q are in the reciprocal axes of the conventional cell.", "The remaining notes are on the crystal's structure and ground state.", "In our tests on oxides, the gap in r²SCAN with a U missed measured ones by 0.5 eV on average, and was about as often too wide as too narrow.", "r²SCAN+U can choose the wrong magnetic order, or give one to a crystal that really has none.", "With a U, an order of the d orbitals can distort a crystal far more than it really does."], "caution": "Some of these results are doubtful; see the notes after them.", "structure": {"cell": {"a": 4.809, "b": 8.278, "c": 4.603, "beta": 90.14}, "sites": [["Fe", "2a", 0, 0, 0], ["As", "4h", 0, 0.3331, 0.5], ["O", "4i", 0.3658, 0, 0.2795], ["O", "8j", 0.1831, 0.1822, 0.7195]], "relaxed_in": "r²SCAN+U (U = 2.5 eV on Fe)", "starting_structure": "a calculated one, made by putting other elements into a structure from the Materials Project or the Crystallography Open Database and relaxing it with the learned potential PET-OMat"}, "values": {"conductivity_W_per_m_K": 17, "conductivity_by_axis_W_per_m_K": {"a": 22, "b": 21, "c": 9.3}, "isotopically_pure_conductivity_W_per_m_K": 17, "conductivity_in_100_nm_grains_W_per_m_K": 11, "conductivity_by_axis_within_one_100_nm_grain_W_per_m_K": {"a": 14, "b": 13, "c": 5.7}, "frequency_below_which_heat_is_carried_in_100_nm_grains_cm-1": {"50%": 124, "90%": 383}, "percent_of_heat_by_the_lowest_three_branches_in_100_nm_grains": 70, "lattice_thermal_diffusivity_mm2_per_s": 6.2, "isochoric_heat_capacity_MJ_per_m3_K": 2.8, "heat_carriers": {"median_free_path_nm": 41, "median_speed_km_per_s": 3.8, "median_lifetime_ps": 11, "percent_of_heat_capacity_that_carries_half_the_heat": 1.7}, "heat_carriers_along_the_best_direction": {"median_speed_km_per_s": 3.2, "median_lifetime_ps": 11, "percent_of_heat_capacity_that_carries_half_the_heat": 1.2}, "heat_carriers_along_the_worst_direction": {"median_speed_km_per_s": 2.4, "median_lifetime_ps": 15, "percent_of_heat_capacity_that_carries_half_the_heat": 0.58}, "frequency_below_which_heat_is_carried_cm-1": {"50%": 101, "90%": 288}, "percent_of_heat_by_frequency_cm-1": {"0 to 50": 12, "50 to 100": 37, "100 to 150": 26, "150 to 200": 6, "200 to 250": 5, "250 to 300": 3, "300 to 350": 1, "350 to 400": 2, "400 to 450": 2, "over 450": 4}, "percent_of_heat_by_branch": {"1": 19, "2": 30, "3": 31, "4": 1, "5": 1, "6": 1, "7 to 27": 18}, "modes_that_carry_the_most_heat": [{"branch": 3, "at": "q = (1/11, 0, 0)", "equivalent_wavevectors": 2, "frequency_cm-1": 53, "speed_km_per_s": 8.2, "lifetime_ps": 58, "percent_of_heat": 2.7}, {"branch": 3, "at": "q = (0, 1/5, 0)", "equivalent_wavevectors": 2, "frequency_cm-1": 67, "speed_km_per_s": 8.2, "lifetime_ps": 40, "percent_of_heat": 2.5}, {"branch": 3, "at": "q = (1/11, 1/5, 0)", "equivalent_wavevectors": 4, "frequency_cm-1": 82, "speed_km_per_s": 7.9, "lifetime_ps": 27, "percent_of_heat": 2.4}, {"branch": 3, "at": "q = (0, 1/5, 1/11)", "equivalent_wavevectors": 4, "frequency_cm-1": 72, "speed_km_per_s": 7.5, "lifetime_ps": 22, "percent_of_heat": 1.8}, {"branch": 3, "at": "q = (0, 0, 1/11)", "equivalent_wavevectors": 2, "frequency_cm-1": 40, "speed_km_per_s": 5.9, "lifetime_ps": 64, "percent_of_heat": 1.7}, {"branch": 3, "at": "q = (1/11, 1/5, 1/11)", "equivalent_wavevectors": 4, "frequency_cm-1": 88, "speed_km_per_s": 7.4, "lifetime_ps": 24, "percent_of_heat": 1.6}, {"branch": 2, "at": "q = (0, 1/5, 0)", "equivalent_wavevectors": 2, "frequency_cm-1": 33, "speed_km_per_s": 4.0, "lifetime_ps": 75, "percent_of_heat": 1.2}, {"branch": 2, "at": "q = (1/11, 1/5, −1/11)", "equivalent_wavevectors": 4, "frequency_cm-1": 49, "speed_km_per_s": 4.1, "lifetime_ps": 54, "percent_of_heat": 1.1}], "heat_capacity_weighted_anharmonic_linewidth_percent_of_frequency": 0.94, "cubic_forces_at_classical_thermal_displacements_percent_of_harmonic": 11, "four_phonon_percent_of_heat_carrying_phonons_scattering": 4, "tunnelling_percent_of_conductivity": 1}, "ground_state": {"method": "r²SCAN+U", "program": "dft", "energy_above_hull_meV_per_atom": 0, "magnetic_order": "antiferromagnetic"}, "notes_on_the_results": {"notes": ["Those differ slightly, which adds to the error of any difference between the runs, and can by itself fail a check.", "The conductivity would be 5% higher without four-phonon scattering, and 1% higher in the relaxation-time approximation.", "Our own correction for the longest sound waves, which phono3py's mesh samples poorly, gives 10% of the conductivity.", "By the fitted force constants, the lowest optical mode at Γ is 189 cm⁻¹, moving the atoms mostly along a, with 81% of its kinetic energy on Fe and 12% on As; and the lowest mode of the waves that double the cell, at q = (0, 0, 1/2), is 80 cm⁻¹, moving the atoms mostly along b, with 62% of its kinetic energy on As and 38% on O (26% on O2 and 12% on O1). A mode can be low because its atoms are heavy, so these shares needn't show which atom is held most loosely.", "A separate calculation of its harmonic spectrum, by frozen waves, found no imaginary mode at its own wavevectors.", "The remaining notes are on the crystal's structure and ground state.", "The crystal's structure is within 0.1 Å of space group P-31m.", "The crystal's relaxation began in space group P-31m with 9 atoms in the primitive cell, and didn't keep that symmetry.", "Learned potentials relaxed some other structures of this formula and put them higher, and DFT didn't calculate them, so one may still be lower."]}, "run_times": {"this_property": ["Drawing of randomly displaced supercells: 3 s on 4 vCPUs (AMD EPYC).", "r²SCAN+U single point, 74 runs (spin-polarised): from 41 s (54 atoms, 2×2×2 k-mesh) to 15 min (90 atoms, 30 k-points) on 16 vCPUs (AMD EPYC), summing to 3.4 h.", "r²SCAN+U single point (72 atoms, 2×2×2 k-mesh, spin-polarised): 94 s on 32 vCPUs (AMD EPYC).", "r²SCAN+U single point, with its SCF unconverged, 5 runs (90 atoms, spin-polarised): from 12 min to 16 min (both of those: 8 k-points) on 16 vCPUs (AMD EPYC), summing to 68 min.", "r²SCAN+U single point, 5 runs (90 atoms, spin-polarised): from 15 min (8 k-points) to 26 min (2×2×2 k-mesh) on 32 vCPUs (AMD EPYC), summing to 94 min.", "r²SCAN+U single point, 2 runs (72 atoms, 8 k-points, spin-polarised): 6.9 to 26 min each on 16 vCPUs (AMD EPYC).", "PBEsol+U single point, 4 runs (18 atoms, spin-polarised): from 8 s (32 k-points, light settings) to 15 s (60 k-points) on 4 vCPUs (AMD EPYC), summing to 44 s.", "PBEsol+U search for the lowest filling of the orbitals, 2 runs (18 atoms, 18 k-points, spin-polarised, light settings): 6 to 20 s each on 4 vCPUs (AMD EPYC).", "PBEsol+U relaxation, 2 runs (18 atoms, spin-polarised): 14 s (192 k-points, 2 steps) and 16 s (60 k-points, 7 steps) on 16 vCPUs (AMD EPYC).", "PBEsol+U single point with band energies, 2 runs (18 atoms, 192 k-points, spin-polarised): 11 s (bands at 10 k-points) and 17 s (bands at 120 k-points) on 16 vCPUs (AMD EPYC).", "PBEsol+U DFPT permittivity and Born charges with their ground state (18 atoms, 108 k-points, further k-points of its own for the field's response, spin-polarised): 74 s on 16 vCPUs (AMD EPYC).", "phono3py and FourPhonon, phonon Boltzmann transport with three-phonon scattering and randomly sampled four-phonon processes, after a fit of force constants to given forces (9 atoms, 1,210 three-phonon q-points): 8.4 min on 16 vCPUs (AMD EPYC).", "Together these used 135 vCPU-hours."]}}